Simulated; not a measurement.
{"material": "amorphous SiO₂/largely crystalline HfO₂ with an oxide layer of 50% In and 50% Li, at 3.6×10¹⁴ cations/cm²", "family": "thinner and thicker dipole layers between amorphous silica and largely crystalline hafnia", "design": {"dopant": "Li", "codopant": "In", "share": 50, "cations": 4}, "added_cations_1e14_per_cm2": {"In": 1.81, "Li": 1.81}, "method": "Learned potentials made this structure. NEP89 quenched the two films, and PET-MAD relaxed them, and then, with every mass set to 25 u, melted the middle of the stack at 5000 K, held it at 3200 K for 4.5 ps, cooled it to 1400 K in 9 ps and then to 100 K, and relaxed it. r²SCAN at 500 eV (PAW, Γ point, dipole correction) then relaxed it for up to 12 steps, towards 0.12 eV/Å. Atoms tagged 0 stayed where the potentials put them, and those tagged 2 moved as one body. The undoped stacks' and crystalline oxides' values were calculated beforehand in the DFT code, with the same PAW files. A threshold shift is the vacuum step of a blank, which is the same stack with a layer of HfO₂, less this stack's. The blank's layer has as many cations as this one. What HSE06 adds to the blank is taken from a blank with eight. No cell was tested for whether bonds still join the silica to the hafnia.", "check_against_measurements": "At this dose the method failed its check. With La, Al and Y, mean shifts from the blank were 0.165 V off, where predicting no shift gives 0.166, though the three came out in the measured order. From the stack with no layer, which wasn't the check's zero, they were 0.05 V off. The measured values were interpolated or scaled from other doses, and the other elements and quantities are unchecked at this one. No measured shift was compared for In. No measured shift was compared for Li.", "limits": "There is no silicon channel, gate metal or fixed charge, and the layer was put at the interface by hand. The potentials have no explicit long-range electrostatics. PET-MAD's energies favour large dipoles more than r²SCAN's do, so it probably exaggerates differences between layers. The slab's free faces can set its gap. The melt's height is fixed by an assumed volume for each oxide, which the added thickness mostly repeats.", "note": "This is one small glass. Its step scatters from glass to glass by 0.6 to 1.2 V, depending on the layer, so only the mean of many is a prediction. A state's shares are as the DFT code divides it among the atoms, and another division would give other shares.", "zero_of_the_shifts": "The blank only adds HfO₂ to HfO₂, which should shift nothing, yet its vacuum step lies 0.21 ± 0.05 V from that of the stack with no layer, for an unknown cause. So the zero of these shifts is unsure by about that much, and those from the blank were mostly more negative than the measured ones.", "threshold_shift_of_all_cells_V": {"mean": -0.477, "standard_error": 0.083, "cells": 128, "mean_from_the_stack_with_no_layer": -0.264}, "r2SCAN": {"vacuum_step_hafnia_less_silica_eV": -0.628, "slab_gap_eV": 3.743, "highest_filled_state_shares": {"O": 0.94, "Si": 0.0, "Hf": 0.05, "Li": 0.0, "In": 0.01}, "lowest_empty_state_shares": {"O": 0.54, "Si": 0.06, "Hf": 0.05, "Li": 0.0, "In": 0.35}, "threshold_shift_V": -0.031, "largest_force_left_eV_per_angstrom": 0.081, "dopants": {"In": {"effective_coordination_number": 4.53, "oxygen_bond_angstrom": 2.139, "share_of_its_oxygens_on_Si": 0.44, "share_of_its_oxygens_on_Hf": 0.56}, "Li": {"effective_coordination_number": 3.32, "oxygen_bond_angstrom": 1.984, "share_of_its_oxygens_on_Si": 0.5, "share_of_its_oxygens_on_Hf": 0.62}}, "Si_O_Si_bridges": 45, "oxygens_on_one_Si": 6, "O_O_bonds": 0}, "structure_from_the_learned_potentials": {"cell_angstrom": [10.5, 10.5, 27.0], "elements": "O O Si O O Si O O O O Si Si O Si O O Si Si Si O Si O O O Si Si O O O O Si Si O O O O Si O O O O O Si O Si Si O Si O O O O Si O O O O O O O O Si O Si Si Si O O Si O O O O O Hf O O O O O O Hf Hf Hf Hf O Hf Hf O O O O O O O Hf O Hf O O O O O O Hf O Hf Hf O O Hf O Hf O O O O O Hf Hf Hf O O Hf O O O Hf O O O Hf Hf O O Hf O O O O Hf Hf O O Li In O In O Li O O", "tags": "10011100110111100111001010010100011010000001010000110001011001111111010121122121211112211111222221211221122211222122111111112222111221221211222211111111", "positions_angstrom": [[8.769, 6.811, 12.581], [4.109, 6.675, 7.2], [1.584, 4.051, 7.723], [9.738, 8.919, 14.379], [6.89, 6.045, 11.037], [1.545, 4.163, 10.898], [2.352, 7.379, 5.447], [8.678, 5.124, 7.34], [3.849, 2.284, 9.513], [8.738, 3.634, 9.431], [1.629, 8.667, 6.167], [7.744, 5.537, 12.39], [1.087, 9.872, 12.843], [1.338, 9.369, 9.186], [6.338, 10.288, 12.232], [1.655, 8.47, 7.793], [7.398, 9.168, 8.256], [2.243, 8.999, 12.069], [9.139, 10.392, 10.372], [2.782, 3.32, 11.591], [3.836, 0.393, 6.025], [2.869, 3.189, 7.255], [2.74, 7.607, 12.724], [0.127, 3.354, 7.559], [3.168, 6.141, 12.16], [7.943, 5.652, 5.976], [7.91, 9.407, 5.156], [10.321, 9.989, 9.324], [6.96, 10.434, 7.336], [1.719, 8.58, 10.556], [5.672, 6.67, 7.62], [6.789, 10.482, 5.715], [5.194, 10.15, 5.475], [2.21, 0.221, 9.323], [3.572, 9.911, 12.17], [5.534, 3.272, 6.381], [9.974, 10.002, 13.177], [0.074, 8.82, 5.679], [6.182, 8.06, 8.315], [6.534, 6.389, 6.288], [7.602, 4.289, 5.104], [2.514, 9.981, 5.773], [3.943, 3.288, 6.026], [4.826, 10.412, 10.008], [9.007, 8.393, 5.882], [4.914, 0.129, 11.633], [3.984, 0.674, 7.63], [2.973, 6.073, 6.194], [8.116, 2.613, 7.007], [3.692, 1.853, 5.271], [0.183, 3.382, 11.236], [1.755, 4.301, 9.315], [9.042, 3.619, 7.854], [3.614, 4.779, 5.371], [7.008, 1.477, 5.071], [4.245, 6.242, 10.847], [8.846, 6.849, 5.329], [1.724, 5.604, 11.573], [8.275, 3.997, 11.994], [8.65, 8.45, 7.48], [5.913, 5.393, 8.588], [3.72, 0.73, 9.155], [8.933, 1.463, 10.733], [9.128, 3.103, 10.905], [4.205, 2.866, 10.948], [5.574, 5.46, 10.262], [9.305, 9.507, 11.729], [5.38, 3.937, 10.764], [7.038, 2.917, 5.841], [7.818, 9.639, 9.737], [1.665, 5.462, 6.945], [4.695, 1.722, 11.942], [0.554, 5.88, 21.923], [9.238, 3.874, 16.125], [2.774, 3.948, 17.8], [8.194, 7.622, 19.914], [5.474, 0.626, 20.109], [1.662, 2.656, 14.804], [8.239, 2.37, 21.869], [4.127, 9.359, 18.333], [0.549, 2.38, 21.928], [5.67, 9.298, 16.252], [2.852, 7.812, 17.716], [7.992, 7.502, 14.478], [5.335, 5.782, 16.66], [0.547, 9.383, 21.929], [6.947, 4.121, 21.496], [7.927, 7.428, 17.855], [9.444, 9.246, 18.182], [9.178, 0.857, 13.53], [9.908, 0.616, 16.384], [6.552, 4.19, 16.357], [8.194, 4.119, 19.911], [8.239, 9.367, 21.875], [5.474, 4.126, 20.106], [1.696, 7.632, 21.5], [0.224, 0.628, 20.112], [3.083, 0.606, 17.795], [2.944, 7.637, 19.913], [4.247, 2.38, 18.216], [4.243, 7.716, 16.27], [8.194, 0.618, 19.916], [5.474, 7.629, 20.108], [9.459, 2.402, 18.271], [5.595, 2.365, 16.478], [0.222, 7.631, 20.113], [4.358, 2.377, 20.395], [6.945, 7.622, 21.499], [6.981, 2.287, 17.995], [7.027, 0.834, 15.994], [1.694, 0.631, 21.503], [8.244, 5.866, 21.869], [9.61, 2.376, 20.398], [4.447, 0.489, 16.311], [5.798, 2.374, 21.923], [2.99, 9.382, 21.874], [4.041, 4.066, 16.184], [1.159, 4.464, 16.955], [8.1, 4.064, 17.746], [10.498, 9.056, 16.45], [0.309, 2.652, 16.255], [1.755, 2.114, 17.661], [5.405, 2.307, 14.433], [8.293, 0.705, 17.695], [2.945, 4.129, 19.91], [2.995, 5.881, 21.864], [2.992, 2.384, 21.872], [9.612, 5.875, 20.397], [3.799, 5.877, 18.136], [9.231, 5.84, 18.294], [1.127, 7.384, 16.914], [9.608, 9.378, 20.401], [6.943, 0.621, 21.5], [6.955, 9.344, 17.733], [5.801, 5.875, 21.92], [4.362, 5.878, 20.392], [6.666, 7.226, 16.105], [0.224, 4.126, 20.112], [9.12, 7.423, 16.177], [1.838, 9.715, 17.101], [1.699, 4.129, 21.498], [4.357, 9.378, 20.399], [5.797, 9.374, 21.927], [2.945, 0.635, 19.917], [10.463, 5.868, 16.796], [7.076, 0.805, 13.886], [6.6, 5.89, 18.214], [3.485, 3.345, 14.159], [6.998, 5.758, 13.811], [8.097, 8.005, 11.26], [6.799, 9.137, 14.55], [3.762, 5.223, 13.333]]}, "structure_after_r2SCAN": {"cell_angstrom": [10.5, 10.5, 27.0], "elements": "O O Si O O Si O O O O Si Si O Si O O Si Si Si O Si O O O Si Si O O O O Si Si O O O O Si O O O O O Si O Si Si O Si O O O O Si O O O O O O O O Si O Si Si Si O O Si O O O O O Hf O O O O O O Hf Hf Hf Hf O Hf Hf O O O O O O O Hf O Hf O O O O O O Hf O Hf Hf O O Hf O Hf O O O O O Hf Hf Hf O O Hf O O O Hf O O O Hf Hf O O Hf O O O O Hf Hf O O Li In O In O Li O O", "tags": "10011100110111100111001010010100011010000001010000110001011001111111010121122121211112211111222221211221122211222122111111112222111221221211222211111111", "positions_angstrom": [[8.988, 6.391, 12.452], [4.109, 6.675, 7.2], [1.584, 4.051, 7.723], [10.166, 8.42, 14.243], [6.983, 5.827, 11.053], [1.629, 4.019, 10.888], [2.352, 7.379, 5.447], [8.678, 5.124, 7.34], [3.992, 2.176, 9.471], [8.765, 3.475, 9.422], [1.629, 8.667, 6.167], [7.862, 5.201, 12.343], [1.354, 9.589, 12.734], [1.476, 9.233, 9.253], [6.532, 10.073, 12.119], [1.655, 8.47, 7.793], [7.398, 9.168, 8.256], [2.521, 8.699, 12.03], [9.245, 10.171, 10.423], [2.851, 3.116, 11.475], [3.836, 0.393, 6.025], [2.869, 3.189, 7.255], [2.972, 7.332, 12.78], [0.127, 3.354, 7.559], [3.345, 5.833, 12.233], [7.943, 5.652, 5.976], [7.91, 9.407, 5.156], [10.456, 9.793, 9.418], [6.96, 10.434, 7.336], [1.989, 8.331, 10.506], [5.672, 6.67, 7.62], [6.789, 10.482, 5.715], [5.194, 10.15, 5.475], [2.331, 0.094, 9.426], [3.835, 9.625, 12.141], [5.534, 3.272, 6.381], [10.276, 9.613, 13.14], [0.074, 8.82, 5.679], [6.182, 8.06, 8.315], [6.534, 6.389, 6.288], [7.602, 4.289, 5.104], [2.514, 9.981, 5.773], [3.943, 3.288, 6.026], [4.974, 10.33, 9.97], [9.007, 8.393, 5.882], [5.096, -0.038, 11.605], [3.984, 0.674, 7.63], [2.973, 6.073, 6.194], [8.116, 2.613, 7.007], [3.692, 1.853, 5.271], [0.261, 3.23, 11.169], [1.776, 4.302, 9.31], [9.042, 3.619, 7.854], [3.614, 4.779, 5.371], [7.008, 1.477, 5.071], [4.328, 6.038, 10.866], [8.846, 6.849, 5.329], [1.849, 5.385, 11.694], [8.321, 3.67, 11.954], [8.65, 8.45, 7.48], [5.913, 5.393, 8.588], [3.819, 0.624, 9.166], [9.069, 1.248, 10.754], [9.223, 2.879, 10.858], [4.305, 2.721, 10.918], [5.652, 5.304, 10.257], [9.43, 9.21, 11.732], [5.504, 3.762, 10.72], [7.038, 2.917, 5.841], [7.899, 9.552, 9.729], [1.665, 5.462, 6.945], [4.76, 1.563, 11.957], [1.33, 5.14, 21.777], [9.928, 3.183, 15.979], [3.488, 3.245, 17.673], [8.97, 6.881, 19.768], [6.25, -0.114, 19.963], [2.299, 2.017, 14.654], [9.015, 1.629, 21.722], [4.92, 8.625, 18.141], [1.325, 1.64, 21.782], [6.308, 8.647, 16.256], [3.558, 7.072, 17.55], [8.521, 7.008, 14.407], [6.081, 5.111, 16.493], [1.323, 8.643, 21.783], [7.723, 3.381, 21.35], [8.698, 6.738, 17.73], [10.218, 8.494, 18.04], [9.547, 0.468, 13.568], [10.619, -0.095, 16.256], [7.253, 3.481, 16.221], [8.97, 3.378, 19.764], [9.015, 8.626, 21.728], [6.25, 3.386, 19.96], [2.472, 6.891, 21.354], [1.0, -0.112, 19.966], [3.768, -0.117, 17.666], [3.72, 6.897, 19.767], [4.972, 1.667, 18.085], [4.915, 6.996, 16.107], [8.97, -0.122, 19.77], [6.25, 6.889, 19.962], [10.206, 1.695, 18.123], [6.279, 1.69, 16.406], [0.998, 6.89, 19.967], [5.134, 1.636, 20.249], [7.721, 6.881, 21.353], [7.711, 1.606, 17.89], [7.634, 0.121, 15.937], [2.47, -0.109, 21.357], [9.02, 5.125, 21.723], [10.386, 1.635, 20.251], [5.077, -0.185, 16.155], [6.574, 1.634, 21.777], [3.766, 8.642, 21.727], [4.719, 3.413, 16.046], [1.85, 3.749, 16.891], [8.824, 3.383, 17.61], [11.205, 8.351, 16.3], [0.988, 1.961, 16.134], [2.496, 1.397, 17.475], [5.992, 1.722, 14.359], [8.994, 0.007, 17.563], [3.721, 3.389, 19.764], [3.771, 5.141, 21.718], [3.768, 1.644, 21.726], [10.388, 5.135, 20.251], [4.569, 5.158, 17.997], [9.998, 5.137, 18.139], [1.866, 6.663, 16.668], [10.384, 8.638, 20.254], [7.719, -0.119, 21.354], [7.724, 8.692, 17.653], [6.577, 5.134, 21.774], [5.138, 5.138, 20.245], [7.349, 6.685, 16.091], [1.0, 3.386, 19.966], [9.82, 6.76, 16.0], [2.527, 8.966, 17.059], [2.475, 3.388, 21.352], [5.133, 8.638, 20.252], [6.573, 8.634, 21.78], [3.721, -0.105, 19.77], [11.19, 5.158, 16.595], [7.478, 0.258, 13.815], [7.378, 5.165, 18.038], [4.081, 2.814, 14.066], [7.248, 5.362, 13.827], [8.157, 7.716, 11.306], [7.271, 8.56, 14.388], [4.017, 4.805, 13.269]]}, "run_times": ["melt and quench of 2 cells with the learned potential PET-MAD, 64 runs (152 atoms): 3,425 to 6,943 s each on 4 vCPUs (AMD EPYC, Intel Xeon).", "r²SCAN relaxation, 128 runs (152 atoms): 103 to 882 s each on 16 vCPUs (AMD EPYC, Intel Xeon).", "HSE06 single point, 4 runs (152 atoms): 341 to 690 s each on 16 vCPUs (AMD EPYC, Intel Xeon)."]}